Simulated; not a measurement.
{"material": "Si₀.₀₆₂₅Ge₀.₈₄₃₇₅Sn₀.₀₉₃₇₅/In₀.₀₆₂₅Al₀.₆₂₅Ga₀.₃₁₂₅As on Ge(110)", "family": "junctions between semiconductors of different families", "design": {"substrate": "Ge", "face": "110", "first": "Si0.0625Ge0.84375Sn0.09375", "second": "In0.0625Al0.625Ga0.3125As"}, "junction": "Si₀.₀₆₂₅Ge₀.₈₄₃₇₅Sn₀.₀₉₃₇₅/In₀.₀₆₂₅Al₀.₆₂₅Ga₀.₃₁₂₅As on Ge(110)", "substrate": "Ge", "face": "110", "method": "VASP. Each layer is strained to the substrate's lattice and relaxed in r²SCAN+rVV10. Its band edges are HSE06's, plus the shift that spin–orbit coupling gives the valence edge in r²SCAN. A superlattice of the two, relaxed in r²SCAN, lines them up. An alloy's conduction edge is the centre of its lowest unfolded valley. Its valence edge comes from the centre of its cell's three top levels, split again by the standard three-band formula, with its parents' calculated splitting under this strain and the cell's own strength of spin–orbit coupling.", "check_against_measurements": {"summary": "Against 14 measured junctions between families, the barrier for holes missed by 0.38 eV on average and by up to 0.75. Ten have germanium or its tin alloy as one side, six of them from one laboratory, and all ten steps came out too large in size. Only two join a III–V to a II–VI, and both came out about 0.2 eV too small. The other two, with silicon and copper chloride, came out 0.6 eV too small, and silicon-rich layers were left out of these rules after that was seen. Ten were measured on (001), where the offset depends on the interface's make-up, and all were calculated on (110). Barriers for electrons missed by 0.34 on average, their changes were no better than predicting none, and the gaps weren't scored.", "properties": {"barrier for holes": {"bar": "missed, with values 0.38 eV off on average against a bar of 0.34, though its error in a change is 0.17 where predicting no change has 0.49", "least_change_taken_as_resolved": "0.65 eV"}}, "failed": {"barrier for electrons": "an error in a change of 0.34 eV, against a bar of 0.17 and 0.33 for predicting no change"}}, "limits": "The atoms are at rest and the interfaces abrupt. Each layer is taken as coherent and uniform, whether or not it could be grown so. This method's gaps are mostly too small, by up to about 0.3 eV in cubic III–V compounds, 0.5 in cubic II–VI ones and 0.9 in ZnO, so it can close a narrow gap that is really open. Real interfaces between families mix and dope each other, which is left out. Against the centre of the top levels in cells of 256 atoms, in r²SCAN without spin–orbit coupling, an alloy's valence edge was mostly within 0.04 eV, but up to 0.12 too low in alloys of very unlike anions, whose highest, partly localised level lay up to 0.18 above it. The small cell also mixes the valleys, so the conduction edge can lie 0.3 eV above the cell's lowest level, and is then uncertain by about 0.1.", "definition": "A barrier is the step in energy that a carrier meets in passing from the first layer into the second, as the mean of the superlattice's two interfaces. For electrons it is the second layer's conduction edge less the first's, and for holes the first layer's valence edge less the second's.", "barriers_eV": {"HSE06": {"electrons": 0.316, "holes": 1.1}, "HSE06 with spin–orbit coupling": {"electrons": 0.316, "holes": 1.118}}, "alignment_as_calculated": "of type I, with both carriers in the first layer, though its smaller barrier is near enough to zero for the method's error to change the type", "first_layer": {"material": "Si0.0625Ge0.84375Sn0.09375", "cell": "one special quasirandom structure of 32 atoms", "unstrained_a_by_Vegards_law_A": 5.719, "mean_strain_in_plane_percent": -1.21, "strain_along_growth_axis_percent": 0.66, "mean_tensile_stress_in_plane_GPa": -2.3, "mean_bond_lengths_A": {"Ge–Ge": 2.445, "Ge–Sn": 2.564, "Si–Ge": 2.413, "Si–Sn": 2.539}, "band_gap_eV": {"HSE06": 0.543, "HSE06 with spin–orbit coupling": 0.433}, "HSE06_valleys_above_conduction_edge_eV": {"L": [0.26, 0.26, 0.05, 0.0], "Γ": [0.17], "Δ": [0.35, 0.35, 0.2], "X": [0.48, 0.51, 0.27]}, "splitting_of_top_two_valence_bands_from_its_parents_under_this_strain_eV": 0.092, "small_cells_own_highest_level_above_the_valence_edge_eV": -0.019, "structure_before_relaxing": {"cell_A": [[7.99, 0.0, 0.0], [0.0, 11.3, 0.0], [0.0, 0.0, 8.147]], "symbols": ["Ge", "Ge", "Ge", "Si", "Ge", "Ge", "Ge", "Ge", "Ge", "Si", "Ge", "Sn", "Ge", "Ge", "Ge", "Sn", "Ge", "Ge", "Ge", "Ge", "Ge", "Ge", "Ge", "Ge", "Sn", "Ge", "Ge", "Ge", "Ge", "Ge", "Ge", "Ge"], "positions_A": [[0.0, 0.0, 1.018], [0.0, 1.412, 3.055], [1.998, 2.825, 3.055], [1.998, 4.238, 1.018], [0.0, 0.0, 5.092], [0.0, 1.412, 7.129], [1.998, 2.825, 7.129], [1.998, 4.238, 5.092], [0.0, 5.65, 1.018], [0.0, 7.062, 3.055], [1.998, 8.475, 3.055], [1.998, 9.888, 1.018], [0.0, 5.65, 5.092], [0.0, 7.062, 7.129], [1.998, 8.475, 7.129], [1.998, 9.888, 5.092], [3.995, 0.0, 1.018], [3.995, 1.412, 3.055], [5.993, 2.825, 3.055], [5.993, 4.238, 1.018], [3.995, 0.0, 5.092], [3.995, 1.412, 7.129], [5.993, 2.825, 7.129], [5.993, 4.238, 5.092], [3.995, 5.65, 1.018], [3.995, 7.062, 3.055], [5.993, 8.475, 3.055], [5.993, 9.888, 1.018], [3.995, 5.65, 5.092], [3.995, 7.062, 7.129], [5.993, 8.475, 7.129], [5.993, 9.888, 5.092]]}, "structure_after_relaxing": {"cell_A": [[7.99, 0.0, 0.0], [0.0, 11.3, 0.0], [0.0, 0.0, 8.141]], "symbols": ["Ge", "Ge", "Ge", "Si", "Ge", "Ge", "Ge", "Ge", "Ge", "Si", "Ge", "Sn", "Ge", "Ge", "Ge", "Sn", "Ge", "Ge", "Ge", "Ge", "Ge", "Ge", "Ge", "Ge", "Sn", "Ge", "Ge", "Ge", "Ge", "Ge", "Ge", "Ge"], "positions_A": [[-0.082, 0.079, 1.018], [-0.029, 1.436, 3.064], [1.978, 2.833, 3.038], [1.901, 4.163, 1.022], [-0.081, 0.092, 5.088], [-0.029, 1.435, 7.112], [1.973, 2.84, 7.138], [1.988, 4.239, 5.083], [0.006, 5.628, 1.049], [-0.027, 7.001, 3.053], [1.955, 8.319, 3.071], [1.998, 9.865, 1.024], [-0.02, 5.656, 5.06], [-0.029, 6.998, 7.127], [1.984, 8.344, 7.106], [1.981, 9.896, 5.082], [4.082, 0.076, 1.022], [4.02, 1.46, 3.047], [6.007, 2.855, 3.066], [6.082, 4.161, 1.022], [4.078, 0.087, 5.084], [4.021, 1.462, 7.13], [6.012, 2.862, 7.11], [5.998, 4.236, 5.083], [3.984, 5.614, 1.016], [4.028, 7.075, 3.136], [6.036, 8.482, 3.067], [5.999, 9.883, 1.023], [4.012, 5.634, 5.087], [4.032, 7.075, 7.038], [6.013, 8.507, 7.111], [6.014, 9.909, 5.084]]}}, "second_layer": {"material": "In0.0625Al0.625Ga0.3125As", "cell": "one special quasirandom structure of 32 atoms", "unstrained_a_by_Vegards_law_A": 5.687, "mean_strain_in_plane_percent": -0.65, "strain_along_growth_axis_percent": 0.44, "mean_tensile_stress_in_plane_GPa": -1.0, "mean_bond_lengths_A": {"Al–As": 2.447, "Ga–As": 2.448, "In–As": 2.58}, "band_gap_eV": {"HSE06": 1.959, "HSE06 with spin–orbit coupling": 1.867}, "HSE06_valleys_above_conduction_edge_eV": {"X": [0.06, 0.06, 0.0], "Δ": [0.15, 0.15, 0.09], "Γ": [0.23], "L": [0.46, 0.46, 0.36, 0.35]}, "splitting_of_top_two_valence_bands_from_its_parents_under_this_strain_eV": 0.051, "small_cells_own_highest_level_above_the_valence_edge_eV": -0.002, "structure_before_relaxing": {"cell_A": [[7.99, 0.0, 0.0], [0.0, 11.3, 0.0], [0.0, 0.0, 8.074]], "symbols": ["Al", "As", "In", "As", "Al", "As", "Ga", "As", "Al", "As", "Ga", "As", "Al", "As", "Al", "As", "Al", "As", "Ga", "As", "Al", "As", "Al", "As", "Ga", "As", "Al", "As", "Ga", "As", "Al", "As"], "positions_A": [[0.0, 0.0, 1.009], [0.0, 1.412, 3.028], [1.998, 2.825, 3.028], [1.998, 4.238, 1.009], [0.0, 0.0, 5.046], [0.0, 1.412, 7.065], [1.998, 2.825, 7.065], [1.998, 4.238, 5.046], [0.0, 5.65, 1.009], [0.0, 7.062, 3.028], [1.998, 8.475, 3.028], [1.998, 9.888, 1.009], [0.0, 5.65, 5.046], [0.0, 7.062, 7.065], [1.998, 8.475, 7.065], [1.998, 9.888, 5.046], [3.995, 0.0, 1.009], [3.995, 1.412, 3.028], [5.993, 2.825, 3.028], [5.993, 4.238, 1.009], [3.995, 0.0, 5.046], [3.995, 1.412, 7.065], [5.993, 2.825, 7.065], [5.993, 4.238, 5.046], [3.995, 5.65, 1.009], [3.995, 7.062, 3.028], [5.993, 8.475, 3.028], [5.993, 9.888, 1.009], [3.995, 5.65, 5.046], [3.995, 7.062, 7.065], [5.993, 8.475, 7.065], [5.993, 9.888, 5.046]]}, "structure_after_relaxing": {"cell_A": [[7.99, 0.0, 0.0], [0.0, 11.3, 0.0], [0.0, 0.0, 8.078]], "symbols": ["Al", "As", "In", "As", "Al", "As", "Ga", "As", "Al", "As", "Ga", "As", "Al", "As", "Al", "As", "Al", "As", "Ga", "As", "Al", "As", "Al", "As", "Ga", "As", "Al", "As", "Ga", "As", "Al", "As"], "positions_A": [[-0.013, -0.017, 0.995], [-0.093, 1.325, 3.029], [2.0, 2.833, 3.029], [1.995, 4.315, 0.917], [-0.013, -0.017, 5.064], [-0.0, 1.409, 7.068], [2.002, 2.831, 7.068], [1.995, 4.315, 5.142], [-0.016, 5.68, 0.996], [-0.001, 7.056, 3.029], [1.999, 8.476, 3.029], [1.998, 9.884, 1.009], [-0.016, 5.68, 5.063], [-0.012, 7.079, 7.068], [1.996, 8.479, 7.068], [1.998, 9.884, 5.05], [4.008, -0.018, 0.995], [4.087, 1.321, 3.029], [5.989, 2.83, 3.029], [5.994, 4.234, 1.009], [4.008, -0.018, 5.064], [3.996, 1.404, 7.068], [5.989, 2.83, 7.068], [5.994, 4.234, 5.049], [4.009, 5.675, 0.994], [3.998, 7.058, 3.029], [5.996, 8.479, 3.029], [5.992, 9.86, 0.998], [4.009, 5.675, 5.064], [4.007, 7.085, 7.068], [5.995, 8.48, 7.068], [5.992, 9.86, 5.061]]}}, "superlattice_before_relaxing": {"cell_A": [[7.99, 0.0, 0.0], [0.0, 11.3, 0.0], [0.0, 0.0, 32.439]], "symbols": ["Ge", "Ge", "Ge", "Si", "Ge", "Ge", "Ge", "Ge", "Ge", "Si", "Ge", "Sn", "Ge", "Ge", "Ge", "Sn", "Ge", "Ge", "Ge", "Ge", "Ge", "Ge", "Ge", "Ge", "Sn", "Ge", "Ge", "Ge", "Ge", "Ge", "Ge", "Ge", "Ge", "Ge", "Ge", "Si", "Ge", "Ge", "Ge", "Ge", "Ge", "Si", "Ge", "Sn", "Ge", "Ge", "Ge", "Sn", "Ge", "Ge", "Ge", "Ge", "Ge", "Ge", "Ge", "Ge", "Sn", "Ge", "Ge", "Ge", "Ge", "Ge", "Ge", "Ge", "Al", "As", "In", "As", "Al", "As", "Ga", "As", "Al", "As", "Ga", "As", "Al", "As", "Al", "As", "Al", "As", "Ga", "As", "Al", "As", "Al", "As", "Ga", "As", "Al", "As", "Ga", "As", "Al", "As", "Al", "As", "In", "As", "Al", "As", "Ga", "As", "Al", "As", "Ga", "As", "Al", "As", "Al", "As", "Al", "As", "Ga", "As", "Al", "As", "Al", "As", "Ga", "As", "Al", "As", "Ga", "As", "Al", "As"], "positions_A": [[7.908, 0.079, 1.018], [7.961, 1.436, 3.064], [1.978, 2.833, 3.038], [1.901, 4.163, 1.022], [7.909, 0.092, 5.088], [7.962, 1.435, 7.112], [1.973, 2.84, 7.138], [1.988, 4.239, 5.083], [0.006, 5.628, 1.049], [7.963, 7.001, 3.053], [1.955, 8.319, 3.071], [1.998, 9.865, 1.024], [7.97, 5.656, 5.06], [7.962, 6.998, 7.127], [1.984, 8.344, 7.106], [1.981, 9.896, 5.082], [4.082, 0.076, 1.022], [4.02, 1.46, 3.047], [6.007, 2.855, 3.066], [6.082, 4.161, 1.022], [4.078, 0.087, 5.084], [4.021, 1.462, 7.13], [6.012, 2.862, 7.11], [5.998, 4.236, 5.083], [3.984, 5.614, 1.016], [4.028, 7.075, 3.136], [6.036, 8.482, 3.067], [5.999, 9.883, 1.023], [4.012, 5.634, 5.087], [4.032, 7.075, 7.038], [6.013, 8.507, 7.111], [6.014, 9.909, 5.084], [7.908, 0.079, 9.159], [7.961, 1.436, 11.205], [1.978, 2.833, 11.179], [1.901, 4.163, 9.163], [7.909, 0.092, 13.229], [7.962, 1.435, 15.254], [1.973, 2.84, 15.279], [1.988, 4.239, 13.225], [0.006, 5.628, 9.19], [7.963, 7.001, 11.194], [1.955, 8.319, 11.212], [1.998, 9.865, 9.165], [7.97, 5.656, 13.202], [7.962, 6.998, 15.268], [1.984, 8.344, 15.247], [1.981, 9.896, 13.224], [4.082, 0.076, 9.163], [4.02, 1.46, 11.188], [6.007, 2.855, 11.207], [6.082, 4.161, 9.163], [4.078, 0.087, 13.226], [4.021, 1.462, 15.271], [6.012, 2.862, 15.251], [5.998, 4.236, 13.225], [3.984, 5.614, 9.158], [4.028, 7.075, 11.278], [6.036, 8.482, 11.208], [5.999, 9.883, 9.164], [4.012, 5.634, 13.228], [4.032, 7.075, 15.179], [6.013, 8.507, 15.252], [6.014, 9.909, 13.225], [7.977, 11.283, 17.278], [7.897, 1.325, 19.312], [2.0, 2.833, 19.312], [1.995, 4.315, 17.2], [7.977, 11.283, 21.346], [7.99, 1.409, 23.351], [2.002, 2.831, 23.351], [1.995, 4.315, 21.424], [7.974, 5.68, 17.279], [7.99, 7.056, 19.312], [1.999, 8.476, 19.312], [1.998, 9.884, 17.292], [7.974, 5.68, 21.345], [7.979, 7.079, 23.351], [1.996, 8.479, 23.351], [1.998, 9.884, 21.332], [4.008, 11.282, 17.277], [4.087, 1.321, 19.312], [5.989, 2.83, 19.312], [5.994, 4.234, 17.292], [4.008, 11.282, 21.346], [3.996, 1.404, 23.351], [5.989, 2.83, 23.351], [5.994, 4.234, 21.332], [4.009, 5.675, 17.277], [3.998, 7.058, 19.312], [5.996, 8.479, 19.312], [5.992, 9.86, 17.28], [4.009, 5.675, 21.347], [4.007, 7.085, 23.351], [5.995, 8.48, 23.351], [5.992, 9.86, 21.343], [7.977, 11.283, 25.356], [7.897, 1.325, 27.39], [2.0, 2.833, 27.39], [1.995, 4.315, 25.278], [7.977, 11.283, 29.425], [7.99, 1.409, 31.429], [2.002, 2.831, 31.429], [1.995, 4.315, 29.502], [7.974, 5.68, 25.357], [7.99, 7.056, 27.39], [1.999, 8.476, 27.39], [1.998, 9.884, 25.37], [7.974, 5.68, 29.424], [7.979, 7.079, 31.429], [1.996, 8.479, 31.429], [1.998, 9.884, 29.41], [4.008, 11.282, 25.356], [4.087, 1.321, 27.39], [5.989, 2.83, 27.39], [5.994, 4.234, 25.37], [4.008, 11.282, 29.425], [3.996, 1.404, 31.429], [5.989, 2.83, 31.429], [5.994, 4.234, 29.41], [4.009, 5.675, 25.355], [3.998, 7.058, 27.39], [5.996, 8.479, 27.39], [5.992, 9.86, 25.359], [4.009, 5.675, 29.425], [4.007, 7.085, 31.429], [5.995, 8.48, 31.429], [5.992, 9.86, 29.422]]}, "superlattice_after_relaxing": {"cell_A": [[7.99, 0.0, 0.0], [0.0, 11.3, 0.0], [0.0, 0.0, 32.439]], "symbols": ["Ge", "Ge", "Ge", "Si", "Ge", "Ge", "Ge", "Ge", "Ge", "Si", "Ge", "Sn", "Ge", "Ge", "Ge", "Sn", "Ge", "Ge", "Ge", "Ge", "Ge", "Ge", "Ge", "Ge", "Sn", "Ge", "Ge", "Ge", "Ge", "Ge", "Ge", "Ge", "Ge", "Ge", "Ge", "Si", "Ge", "Ge", "Ge", "Ge", "Ge", "Si", "Ge", "Sn", "Ge", "Ge", "Ge", "Sn", "Ge", "Ge", "Ge", "Ge", "Ge", "Ge", "Ge", "Ge", "Sn", "Ge", "Ge", "Ge", "Ge", "Ge", "Ge", "Ge", "Al", "As", "In", "As", "Al", "As", "Ga", "As", "Al", "As", "Ga", "As", "Al", "As", "Al", "As", "Al", "As", "Ga", "As", "Al", "As", "Al", "As", "Ga", "As", "Al", "As", "Ga", "As", "Al", "As", "Al", "As", "In", "As", "Al", "As", "Ga", "As", "Al", "As", "Ga", "As", "Al", "As", "Al", "As", "Al", "As", "Ga", "As", "Al", "As", "Al", "As", "Ga", "As", "Al", "As", "Ga", "As", "Al", "As"], "positions_A": [[7.916, 0.104, 1.082], [7.953, 1.551, 3.07], [1.979, 2.933, 3.099], [1.895, 4.204, 1.071], [7.906, 0.187, 5.085], [7.963, 1.53, 7.116], [1.973, 2.937, 7.151], [1.988, 4.342, 5.118], [0.002, 5.662, 1.115], [7.961, 7.109, 3.067], [1.955, 8.424, 3.045], [1.998, 9.886, 0.923], [7.971, 5.756, 5.069], [7.963, 7.104, 7.129], [1.984, 8.455, 7.13], [1.981, 9.986, 5.079], [4.072, 0.1, 1.103], [4.025, 1.571, 3.064], [6.002, 2.984, 3.074], [6.095, 4.173, 0.957], [4.081, 0.18, 5.086], [4.02, 1.558, 7.128], [6.012, 2.96, 7.13], [5.997, 4.339, 5.105], [3.992, 5.642, 1.031], [4.031, 7.175, 3.121], [6.037, 8.59, 3.09], [5.997, 9.926, 1.022], [4.01, 5.739, 5.088], [4.028, 7.178, 7.048], [6.011, 8.604, 7.128], [6.013, 10.0, 5.107], [7.906, 0.173, 9.164], [7.961, 1.524, 11.209], [1.975, 2.926, 11.154], [1.898, 4.264, 9.159], [7.909, 0.2, 13.25], [7.978, 1.476, 15.319], [2.0, 2.864, 15.139], [1.987, 4.339, 13.172], [0.009, 5.731, 9.184], [7.962, 7.095, 11.188], [1.951, 8.417, 11.284], [2.0, 9.959, 9.215], [7.98, 5.766, 13.193], [7.954, 7.065, 15.274], [1.992, 8.424, 15.37], [1.987, 9.99, 13.318], [4.084, 0.174, 9.158], [4.022, 1.564, 11.17], [6.011, 2.959, 11.237], [6.084, 4.264, 9.186], [4.078, 0.19, 13.192], [4.01, 1.46, 15.281], [5.993, 2.886, 15.254], [5.999, 4.342, 13.268], [3.981, 5.717, 9.178], [4.029, 7.173, 11.313], [6.04, 8.576, 11.213], [5.998, 9.979, 9.174], [3.999, 5.738, 13.275], [4.025, 7.077, 15.316], [5.994, 8.513, 15.166], [6.007, 10.015, 13.214], [7.974, 11.236, 17.261], [7.903, 1.23, 19.324], [2.002, 2.749, 19.257], [2.01, 4.278, 17.146], [7.977, 11.194, 21.355], [7.987, 1.32, 23.35], [2.0, 2.74, 23.339], [1.995, 4.217, 21.396], [7.963, 5.623, 17.263], [7.993, 6.965, 19.321], [2.001, 8.383, 19.349], [1.997, 9.829, 17.369], [7.974, 5.585, 21.348], [7.977, 6.984, 23.353], [1.995, 8.381, 23.335], [1.996, 9.802, 21.345], [4.011, 11.236, 17.243], [4.082, 1.221, 19.316], [5.988, 2.717, 19.318], [5.991, 4.179, 17.345], [4.007, 11.192, 21.355], [3.998, 1.316, 23.355], [5.99, 2.739, 23.336], [5.995, 4.141, 21.323], [4.037, 5.649, 17.268], [3.996, 6.97, 19.334], [5.995, 8.38, 19.296], [5.993, 9.797, 17.263], [4.011, 5.579, 21.348], [4.007, 6.993, 23.34], [5.995, 8.389, 23.336], [5.993, 9.773, 21.325], [7.976, 11.194, 25.348], [7.901, 1.24, 27.379], [2.002, 2.752, 27.413], [1.994, 4.219, 25.277], [7.975, 11.179, 29.397], [7.99, 1.336, 31.381], [1.969, 2.803, 31.562], [1.998, 4.218, 29.551], [7.974, 5.586, 25.36], [7.991, 6.963, 27.397], [2.0, 8.382, 27.316], [1.996, 9.8, 25.324], [7.97, 5.567, 29.427], [7.961, 6.973, 31.445], [1.976, 8.37, 31.254], [1.994, 9.804, 29.296], [4.007, 11.192, 25.358], [4.085, 1.228, 27.401], [5.988, 2.731, 27.351], [5.995, 4.142, 25.344], [4.009, 11.189, 29.443], [3.991, 1.38, 31.432], [6.014, 2.763, 31.389], [5.996, 4.132, 29.355], [4.011, 5.578, 25.33], [3.997, 6.964, 27.347], [5.994, 8.384, 27.373], [5.992, 9.771, 25.346], [4.017, 5.564, 29.362], [4.021, 7.064, 31.282], [6.009, 8.46, 31.463], [5.996, 9.767, 29.405]]}, "run_times": ["r²SCAN+rVV10 relaxation of a strained layer in VASP, 2 runs (32 atoms): 1,133 to 1,385 s each on 16 vCPUs (AMD EPYC).", "r²SCAN and HSE06 levels of a strained layer in VASP, 2 runs (32 atoms): 893 to 3,465 s each on 16 vCPUs (AMD EPYC, Intel Xeon).", "r²SCAN levels of a strained layer, without and with spin–orbit coupling, in VASP, 2 runs (32 atoms): 538 to 1,119 s each on 16 vCPUs (AMD EPYC).", "r²SCAN relaxation of the superlattice in VASP (128 atoms): 3,816 s on 60 vCPUs (AMD EPYC)."]}